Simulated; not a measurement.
{"formula": "K3NaMo2O8", "space_group": "C2/c", "property": "band gap under pressure", "method": {"name": "r²SCAN, from cells of slightly less and more volume with the shape and atoms relaxed, at 0 K", "program": "dft", "known_error": "In our tests of r²SCAN on nine mostly stiff crystals without moments, the gap's dE/d ln V was on average 1.0 eV from the measured one and its dE/dP 7 meV per GPa, though a soft crystal's error per GPa can be many times that."}, "notes": ["The remaining notes are on the crystal's structure and ground state.", "In a wide-gap oxide of Ti, V, Nb, Ta, Mo or W, the gap in r²SCAN is typically 0 to 15% below the measured edge of absorption, by our tests."], "caution": "Some of these results are doubtful; see the notes after them.", "values": {"gap_slope_with_pressure_meV_per_GPa": -34.2, "gap_slope_with_log_volume_eV": 1.02, "least_direct_gap_slope_with_log_volume_eV": 0.62, "hydrostatic_bulk_modulus_GPa": 29.8}, "structure": {"cell": {"a": 10.372, "b": 6.02, "c": 15.19, "beta": 89.42}, "sites": [["K", "4e", 0, 0.0665, 0.25], ["K", "8f", 0.1733, 0.473, 0.5844], ["Na", "4a", 0, 0, 0], ["Mo", "8f", 0.1611, 0.4754, 0.8612], ["O", "8f", 0.0733, 0.2259, 0.8764], ["O", "8f", 0.079, 0.3109, 0.4196], ["O", "8f", 0.1751, 0.4425, 0.2503], ["O", "8f", 0.1861, 0.0511, 0.0886]], "relaxed_in": "r²SCAN", "starting_structure": "a measured one from the Crystallography Open Database"}, "ground_state": {"method": "r²SCAN", "program": "dft", "energy_above_hull_meV_per_atom": 1, "band_gap_eV": 4.88, "magnetic_order": "none"}, "notes_on_the_results": {"notes": ["With 2% less and more volume (steps of 0.02 in ln V), and the shape and atoms relaxed, the pressure changes by +0.63 and −0.56 GPa, which is a bulk modulus of 29.8 GPa. Each 1% of volume changes a by 0.48%, b by 0.24% and c by 0.28%, and the angles too.", "The r²SCAN gap changes by −23 meV when squeezed and by +17 meV when stretched, so dE/d ln V is 1.02 eV and dE/dP is −34.2 meV per GPa.", "The least direct gap changes by −13 meV when squeezed and by +11 meV when stretched, so its dE/d ln V is 0.62 eV and its dE/dP is −20.8 meV per GPa.", "A slope of under 1 eV in the volume is within the method's error, so even its sign is unsure."]}, "run_times": {"this_property": ["r²SCAN relaxation in a fixed cell, 9 runs (28 atoms, 98 k-points): from 24 s (3 steps) to 84 s (5 steps) on 16 vCPUs (Intel Xeon), summing to 7.5 min.", "r²SCAN single point with band energies, 3 runs (28 atoms, 24 k-points, bands at 41 k-points): 16 to 21 s each on 16 vCPUs (Intel Xeon), summing to 54 s.", "Together these used 2.2 vCPU-hours."]}}